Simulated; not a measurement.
{"formula": "AgZnNi2F8", "space_group": "C2/m", "property": "lattice thermal conductivity", "of": {"temperature_K": 300}, "method": {"name": "the phonons' Boltzmann equation with three-phonon, four-phonon and isotope scattering but none by spins, and wave-like tunnelling between branches, on forces from r²SCAN+U", "program": "The DFT code, phono3py 4.13 and FourPhonon 1.3, with our own scripts for the force constants", "known_error": "In our test of r²SCAN near 300 K on 44 crystals that are bonded in three dimensions, it lay typically 13% above single crystals' measured values and 50% above polycrystals', and one in ten was off by a factor of 2. None of those was a metal or a magnet, or held hydrogen."}, "notes": ["The crystal is taken as perfectly ordered, and any mixing of its elements on one kind of site, as in a solid solution, would usually lower the conductivity, and greatly if their masses differ widely.", "The conductivity is a mean over directions, for the perfect lattice as it is at 0 K, whether or not that survives to this temperature.", "The force constants were fitted to the forces in 58 randomly displaced supercells, with Born charges found by perturbation theory with PBEsol+U, on the crystal as relaxed in that, with a U of 5 eV on Ag and 6.2 eV on Ni.", "The forces are those of the antiferromagnetic state that was calculated, at 0 K. Heat that the spins carry is left out, and so is their scattering of phonons. That scattering would lower the lattice's part, above all where the spins are disordered. In our test at 300 K, MnF₂, MnO and MnTe, and NiO and Fe₂O₃ with a U, came out at 0.7 to 1.4 times their measured conductivities, but Cr₂O₃ at 3.4 times.", "The strongest bonds set the cubic forces' share, which says little of a loosely held atom.", "The carriers' medians are weighted by the heat that each mode carries, and that of the free path needn't be the product of the other two. These medians follow whichever modes still carry the heat, so more scattering can raise them.", "Branches are counted from the lowest at each wavevector.", "The phonons' mesh has 686 wavevectors, and a listed mode's share of the heat is that of all its equivalent wavevectors together. The modes nearest Γ also stand for the longer waves that the mesh misses, so their shares, and those of the lowest frequencies, depend on the mesh.", "Tunnelling between branches is in the conductivity, and is left out of the shares of the heat and of the medians.", "An element's sites are numbered in the order in which the structure lists them.", "The heat capacity and the diffusivity too are the vibrations' alone.", "Wavevectors q are in the reciprocal axes of the conventional cell.", "The remaining notes are on the crystal's structure and ground state.", "r²SCAN+U can choose the wrong magnetic order, or give one to a crystal that really has none."], "caution": "The crystal's structure or ground state is in some doubt; see the notes after the results.", "structure": {"cell": {"a": 6.753, "b": 6.711, "c": 6.414, "beta": 92.6}, "sites": [["Ag", "2a", 0, 0, 0], ["Zn", "2c", 0, 0, 0.5], ["Ni", "4i", 0.498, 0, 0.2582], ["F", "4g", 0, 0.3171, 0], ["F", "4h", 0, 0.3054, 0.5], ["F", "4i", 0.2022, 0, 0.2612], ["F", "4i", 0.2131, 0, 0.7174]], "relaxed_in": "r²SCAN+U (U = 2.4 eV on Ni)", "starting_structure": "a calculated one from the Alexandria database"}, "values": {"conductivity_W_per_m_K": 4.5, "conductivity_by_axis_W_per_m_K": {"a": 4.4, "b": 3.9, "c": 5.1}, "principal_conductivities_W_per_m_K": [3.9, 4.1, 5.5], "isotopically_pure_conductivity_W_per_m_K": 4.5, "conductivity_in_100_nm_grains_W_per_m_K": 3.8, "conductivity_by_axis_within_one_100_nm_grain_W_per_m_K": {"a": 3.7, "b": 3.4, "c": 4.3}, "frequency_below_which_heat_is_carried_in_100_nm_grains_cm-1": {"50%": 83, "90%": 213}, "percent_of_heat_by_the_lowest_three_branches_in_100_nm_grains": 51, "lattice_thermal_diffusivity_mm2_per_s": 1.5, "isochoric_heat_capacity_MJ_per_m3_K": 2.96, "heat_carriers": {"median_free_path_nm": 10, "median_speed_km_per_s": 2.4, "median_lifetime_ps": 3.8, "percent_of_heat_capacity_that_carries_half_the_heat": 2.6}, "frequency_below_which_heat_is_carried_cm-1": {"50%": 73, "90%": 198}, "percent_of_heat_by_frequency_cm-1": {"0 to 50": 31, "50 to 100": 35, "100 to 150": 16, "150 to 200": 8, "200 to 250": 5, "250 to 300": 2, "over 300": 4}, "percent_of_heat_by_branch": {"1": 27, "2": 23, "3": 7, "4": 9, "5": 4, "6": 4, "7 to 36": 25}, "modes_that_carry_the_most_heat": [{"branch": 2, "at": "q = (1/7, 0, 0)", "equivalent_wavevectors": 2, "frequency_cm-1": 20, "speed_km_per_s": 2.8, "lifetime_ps": 60, "percent_of_heat": 1.8}, {"branch": 2, "at": "q = (0, 0, 1/7)", "equivalent_wavevectors": 2, "frequency_cm-1": 21, "speed_km_per_s": 2.9, "lifetime_ps": 54, "percent_of_heat": 1.8}, {"branch": 1, "at": "q = (1/7, 1/7, 0)", "equivalent_wavevectors": 4, "frequency_cm-1": 24, "speed_km_per_s": 2.6, "lifetime_ps": 30, "percent_of_heat": 1.4}, {"branch": 3, "at": "q = (0, 0, 1/7)", "equivalent_wavevectors": 2, "frequency_cm-1": 44, "speed_km_per_s": 5.8, "lifetime_ps": 9.8, "percent_of_heat": 1.4}, {"branch": 1, "at": "q = (0, 1/7, 1/7)", "equivalent_wavevectors": 4, "frequency_cm-1": 23, "speed_km_per_s": 2.7, "lifetime_ps": 27, "percent_of_heat": 1.3}, {"branch": 2, "at": "q = (0, 1/7, 1/7)", "equivalent_wavevectors": 4, "frequency_cm-1": 31, "speed_km_per_s": 3.0, "lifetime_ps": 14, "percent_of_heat": 0.9}, {"branch": 2, "at": "q = (0, 1/7, 0)", "equivalent_wavevectors": 2, "frequency_cm-1": 15, "speed_km_per_s": 2.2, "lifetime_ps": 45, "percent_of_heat": 0.8}, {"branch": 1, "at": "q = (0, 0, 1/7)", "equivalent_wavevectors": 2, "frequency_cm-1": 16, "speed_km_per_s": 2.2, "lifetime_ps": 38, "percent_of_heat": 0.8}], "heat_capacity_weighted_anharmonic_linewidth_percent_of_frequency": 3.4, "cubic_forces_at_classical_thermal_displacements_percent_of_harmonic": 21, "four_phonon_percent_of_heat_carrying_phonons_scattering": 13, "tunnelling_percent_of_conductivity": 12}, "ground_state": {"method": "r²SCAN+U", "program": "dft", "energy_above_hull_meV_per_atom": 36, "magnetic_order": "antiferromagnetic", "kind_of_order_is_decided_in_this_method": false}, "notes_on_the_results": {"notes": ["The direction of the lowest principal value lies along b.", "The conductivity would be 16% higher without four-phonon scattering, and 2% lower in the relaxation-time approximation.", "Our own correction for the longest sound waves, which phono3py's mesh samples poorly, gives 8% of the conductivity.", "The grains' walls are taken to scatter every phonon. The conductivity in grains includes 0.54 W/(m K) of tunnelling, which was calculated again with the walls' scattering added to the modes' widths. The values by axis within one grain include tunnelling.", "Tunnelling isn't calculated again for the mean values without four-phonon scattering and with one isotope of each element, but is held at 0.54 W/(m K).", "By the fitted force constants, the lowest optical mode at Γ is 42 cm⁻¹, with 100% of its kinetic energy on F (35% on F4 and 22% on F1); and the lowest mode of the waves that double the cell, at the zone-boundary point q = (1, 0, 0), is 60 cm⁻¹, moving the atoms mostly along a, with 67% of its kinetic energy on Ag and 24% on F. A mode can be low because its atoms are heavy, so these shares needn't show which atom is held most loosely.", "A separate calculation of its harmonic spectrum, by frozen waves, found no imaginary mode at its own wavevectors.", "The remaining notes are on the crystal's structure and ground state.", "The magnetic order is undecided, since the lowest states are too close to rank with confidence.", "The gap depends on the order: in r²SCAN+U and on the same k-points, another state, with a net moment of 3.0 μB per formula unit, has a gap that is 0.07 eV narrower.", "The crystal has moments on Ag, which has no U, and in our tests on such compounds the gap in r²SCAN+U was typically a third of HSE06's."]}, "run_times": {"this_property": ["Drawing of randomly displaced supercells: 2 s on 4 vCPUs (AMD EPYC).", "r²SCAN+U single point, 62 runs (spin-polarised): from 54 s (72 atoms, 12 k-points) to 4.1 min (120 atoms, 18 k-points) on 16 vCPUs (AMD EPYC), summing to 1.7 h.", "PBEsol+U single point, 4 runs (24 atoms, spin-polarised): from 12 s (16 k-points, light settings) to 23 s (32 k-points) on 4 vCPUs (AMD EPYC), summing to 66 s.", "PBEsol+U single point (24 atoms, 128 k-points, spin-polarised): 12 s on 16 vCPUs (AMD EPYC).", "PBEsol+U search for the lowest filling of the orbitals, 2 runs (24 atoms, 9 k-points, spin-polarised, light settings): 7 to 15 s each on 4 vCPUs (AMD EPYC).", "PBEsol+U relaxation (24 atoms, 32 k-points, spin-polarised, 7 steps): 20 s on 16 vCPUs (AMD EPYC).", "PBEsol+U single point with band energies, 2 runs (24 atoms, 128 k-points, spin-polarised): 23 s (bands at 78 k-points) and 25 s (bands at 61 k-points) on 16 vCPUs (AMD EPYC).", "PBEsol+U DFPT permittivity and Born charges with their ground state (24 atoms, 96 k-points, further k-points of its own for the field's response, spin-polarised): 2.1 min on 16 vCPUs (AMD EPYC).", "phono3py and FourPhonon, phonon Boltzmann transport with three-phonon scattering and randomly sampled four-phonon processes, after a fit of force constants to given forces (12 atoms, 686 three-phonon q-points): 5.5 min on 16 vCPUs (AMD EPYC).", "Together these used 29 vCPU-hours."]}}